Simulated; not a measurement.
{"formula": "CaNi2GeN", "space_group": "Cmcm", "property": "plasma frequency and Fermi velocity", "method": {"name": "r²SCAN", "program": "The DFT code and BoltzTraP2 26.3.1", "known_error": "In our tests on 28 metals, its plasma frequencies missed the measured ones by 13% in the median and were mostly too high, most of all in the magnets Fe and FeSn, at 1.7 and 2.6 times the measured."}, "notes": ["BoltzTraP2 interpolated the bands from 672 irreducible k-points. The sums over the Fermi surface are at 300 K, without spin–orbit coupling. The plasma frequency is Drude's, unscreened. All electrons are taken to have one mean free path λ, which isn't calculated. Correlations that make electrons heavier are left out.", "These are the figures of the magnetic order that is given, and can change much with that order."], "caution": "The crystal's structure or ground state is in some doubt; see the notes after the results.", "values": {"plasma_frequency_eV": 3.23, "rms_fermi_velocity_1e5_m_per_s": 3.45, "resistivity_times_mean_free_path_1e-16_ohm_m2": 17.8, "lowest_plasma_frequency_eV": 2.9, "highest_plasma_frequency_eV": 3.46, "resistivity_times_mean_free_path_along_best_axis_1e-16_ohm_m2": 15.9, "resistivity_times_mean_free_path_along_worst_axis_1e-16_ohm_m2": 22.1, "spin_polarisation_of_current_percent": 39}, "structure": {"cell": {"a": 3.624, "b": 11.127, "c": 6.739}, "sites": [["Ca", "4c", 0, 0.4619, 0.25], ["Ni", "8f", 0, 0.1583, 0.0553], ["Ge", "4c", 0, 0.7341, 0.25], ["N", "4a", 0, 0, 0]], "relaxed_in": "r²SCAN", "starting_structure": "a calculated one from the Alexandria database"}, "ground_state": {"method": "r²SCAN", "program": "dft", "energy_above_hull_meV_per_atom": 71, "magnetic_order": "ferromagnetic", "kind_of_order_is_decided_in_this_method": false}, "notes_on_the_results": {"notes": ["The plasma frequency is 3.46 eV along c, 3.31 along b and 2.90 along a, with a root mean square of 3.23.", "The resistivity times λ is 15.9 × 10⁻¹⁶ Ω m² along b, 16.5 along c and 22.1 along a, with a harmonic mean of 17.8.", "The mean plasma frequency is 2.69 eV for the majority spin and 1.79 eV for the minority spin, which add in squares. In these sums the two spins have 0.21 and 0.25 states per eV and atom, with root-mean-square velocities of 4.29 and 2.58 × 10⁵ m/s. With one relaxation time, the current's spin polarisation is 39%, in favour of the majority spin.", "The remaining notes are on the crystal's structure and ground state.", "The magnetic order is undecided, since the lowest states are too close to rank with confidence. DFT often gives a metal weak moments that the real one lacks, so this one's may not be real."]}, "run_times": {"this_property": ["r²SCAN single point with band energies, 6 runs (10 atoms, 800 k-points, spin-polarised): from 20 s (bands at 102 k-points) to 37 s (bands at 320 k-points) on 16 vCPUs (AMD EPYC), summing to 2.8 min.", "BoltzTraP2, band interpolation and Boltzmann transport, 3 runs (10 atoms): from 5 s (12 bands, 102 irreducible k-points) to 8 s (14 bands, 672 irreducible k-points) on 4 vCPUs (AMD EPYC), summing to 19 s.", "Together these used 46 vCPU-minutes."]}}